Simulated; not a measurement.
{"defect": "interstitial O", "place": "0.6 Å into the Al₀.₂₅Ga₀.₇₅N from interface 1, the Ga face, (0001), of Al₀.₂₅Ga₀.₇₅N under Al₂O₃", "stack": "Al₂O₃ on Al₀.₂₅Ga₀.₇₅N(0001)", "series": ["interstitial O in a stack of Al₂O₃ on Al₀.₂₅Ga₀.₇₅N(0001), by its depth at interface 1, the Ga face, (0001), of Al₀.₂₅Ga₀.₇₅N under Al₂O₃"], "model": "The clean cell has 285 atoms and is 11.5 × 11.5 Å in the plane. It repeats 13 Å of Al₀.₂₅Ga₀.₇₅N and 11 Å of amorphous Al₂O₃, with no vacuum. The cell is a periodic stack of 13 Å of Al₀.₂₅Ga₀.₇₅N(0001), at GaN's r²SCAN lattice in the plane, and 11 Å of amorphous Al₂O₃, of about 3.2 g/cm³. The alloy's Al atoms lie at random, while its band edges are those of an ordered crystal. The channel's two faces have 12 N–Al, 10 Ga–O, 4 Al–O, 3 N–H and 1 Ga–H bonds. The film has just enough oxygen to close every shell. The learned potentials NEP89 and PET-MAD melted the film and cooled it over about 110 ps, with restraints that kept the faces' chosen bonds, the layers and a small dipole, and hindered its crystallising. It was chosen from several such quenches for a clean gap and a weak field in the channel, in r²SCAN, as Al₂O₃ on GaN(0001), whose elements were then changed. r²SCAN made and undid 24 defects in it, to let it settle, and relaxed its atoms and its period. A real interface has many local structures, and this is only one model. The disorder of so small a cell leaves a built-in field of about 0.6 V/nm in the film, in HSE06, which shifts its levels with depth. The Al₂O₃ has partly ordered, following the crystal, with its O in five planes, so it is no true glass, though its band edges are taken as the glass's.", "method": "Plane-wave PAW DFT in our DFT code, with waves that fade out about a cutoff of 510 eV and end at 561, the one k-point (¼, ¼, ¼) and 0.01 eV of Gaussian smearing. The meta-GGA r²SCAN and the screened hybrid HSE06 each relaxed all the atoms, at a fixed lattice. The learned potential PET-MAD, which knows no charge, relaxed 120 starts near this site and proposed 30 forms. Rough neutral single points, and then the relaxed states' orbitals, suggested which charges could be stable with the Fermi level between about -0.3 and 5.1 eV on HSE06's scale below. No charge past ±4 was tried, nor past ±2 in a cell that differs from the clean one only by an O atom or an added H. r²SCAN relaxed the likeliest forms, and some that were built by rule, with the charge +2, +1, 0, −1 or −2. In each charge that it held, it also relaxed any new form among the lowest two that another learned potential found from those forms and 32 or more distortions. That search had two rounds, whose starts and forms are counted together, repeats included. The second had more and other distortions, and handed up to twice as many forms to r²SCAN. Where the added atom had taken a like atom's site, the atoms were numbered anew so that the interstitial comes last, if that centred the model of the images better or let a lower form at the same place count. HSE06 relaxed the lowest of them and further starts, with the charge +2, +1, 0, −1 or −2. Each charge's lowest state was then solved again, in every functional, with a free spin and a search for lower electronic states. A charge counts only if it stays at the defect. Its periodic images are removed by this study's own solution of Komsa and Pasquarello's model, with a Gaussian charge and a fitted dipole between layers of calculated permittivity, lined up at the far atoms. As a check, HSE06 relaxed each state again in a cell of twice the area, without that search. A layer's band edges are calculated apart, in the same functional on a k-mesh, and lined up by the potential at its inner atoms. They are the bulk material's, and lack a thin layer's confinement, though a monolayer's are those of the lone sheet. A crystal's have r²SCAN's shift from spin–orbit coupling, which nothing else has, and a glass's lie in the tails of its bands. No energy has vibrations or temperature.", "known_errors": "Against 10 measured levels of dangling bonds at Si and SiC under SiO₂, HSE06 was 0.58 eV off on average (28% of the gap). That failed our check, as it did no better between like cases than predicting no change. On Si its +1/0 levels were on average 0.31 eV too low (28%), and its 0/−1 levels 0.13 eV too high (12%). On SiC those of a C adatom over a second-layer C, which may not be the measured centre, were 2.01 eV too high (62%). On the hollow site, which was tried afterwards, its +1/0 level was 0.43 eV too low (13%), and its 0/−1 level 0.92 eV too high (28%). Against 46 measured levels of main-group defects in bulk crystals, placed in the middle of such stacks' channels, HSE06 gave a value for 43, and was 0.13 eV off on average (7% of the gap). That missed our marks, but beat predicting no change between like cases. Against 24 measured levels of transition metals placed likewise, HSE06 was 0.18 eV off on average (13% of the gap). That passed our check. Against 9 measured levels in insulators, which are less surely assigned, HSE06 gave a value for 7, and was 0.54 eV off on average (8% of the insulator's calculated gap), mostly too low. That missed our marks, but beat predicting no change between like cases. Against 36 measured valence offsets at insulators, HSE06 was 0.73 eV off on average (36% of their size), mostly too low. That missed our marks, but beat predicting no change between like cases. HSE06's isotropic hyperfine couplings were a median of 22% from 9 measured ones. That missed our marks, but beat predicting no change between like cases. This stack's HSE06 barrier for holes from Al₀.₂₅Ga₀.₇₅N into amorphous Al₂O₃, at its (0001) face, is 0.77 eV (77%) under the median of 2 laboratories' measurements. This stack's HSE06 barrier for electrons from Al₀.₂₅Ga₀.₇₅N into amorphous Al₂O₃, at its (0001) face, is 0.64 eV (30%) under one laboratory's measurement. A 4×4 k-mesh moved r²SCAN's formation energies of seven defects by up to 0.03 eV (about 1%) in a stack on Si that is 12 Å wide, and a Si vacancy's by 0.18 eV (about 5%) in one of 11 Å. The search for forms had one round unless the method says two, and it can miss a lower one, above all in a glass. After one round, a harder search put some charge over 0.1 eV lower in r²SCAN in 18 of 70 random defects, by 0.55 eV on average (19% of those formation energies) and up to 1.3. After two, a third round did so in 8 of 50 others, by 0.47 eV on average (23% of those formation energies) and up to 1.0. A state with fewer than two unpaired electrons had our DFT code's light search for lower electronic states, and its standard one lowered none of 180 such states. In 139 defects, VASP's r²SCAN levels on the same structures differed by 0.02 eV on average (0.8% of the first layer's HSE06 gap).", "notes": ["In charge −1 it lies 0.7 Å into the amorphous Al₂O₃ from interface 1, the Ga face, (0001), of Al₀.₂₅Ga₀.₇₅N under Al₂O₃.", "In charge −2 it lies 0.6 Å into the amorphous Al₂O₃ from interface 1, the Ga face, (0001), of Al₀.₂₅Ga₀.₇₅N under Al₂O₃."], "conventions": "Edges, levels and orbitals count from each functional's own valence edge of Al₀.₂₅Ga₀.₇₅N, where that layer comes nearest to the defect. A formation energy has the Fermi level there, and exchanges atoms with O₂ molecules. Atoms keep their numbers in the clean stack. The near atoms' places count from the defect's centre, with z across the layers. Each is at its periodic image nearest that, so a bond may cross the cell's edge. An IAO charge is an atom's charge in our DFT code's intrinsic atomic orbitals. A distortion includes any shift of whole layers against each other, which so small a cell can exaggerate.", "band_edges_eV": {"HSE06": {"Al₀.₂₅Ga₀.₇₅N": {"valence": 0.0, "conduction": 3.71}, "amorphous Al₂O₃": {"valence": -0.23, "conduction": 5.21}}, "HISS": {"Al₀.₂₅Ga₀.₇₅N": {"valence": 0.0, "conduction": 4.6}, "amorphous Al₂O₃": {"valence": -0.44, "conduction": 6.06}}, "TASK": {"Al₀.₂₅Ga₀.₇₅N": {"valence": 0.0, "conduction": 3.67}, "amorphous Al₂O₃": {"valence": -0.08, "conduction": 6.04}}, "r²SCAN": {"Al₀.₂₅Ga₀.₇₅N": {"valence": 0.0, "conduction": 2.89}, "amorphous Al₂O₃": {"valence": 0.03, "conduction": 4.41}}, "G₀W₀ from HSE06, in the bulk crystal, on HSE06's scale, with no like correction to the defect's levels": {"known_error": "G₀W₀'s edges aren't shown to be better than the hybrids'. It has no vertex terms or vibrations, its gap of Si is 1.41 eV, or 26% over the 1.12 measured at room temperature, and a start from r²SCAN made seven crystals' gaps 6 to 15% narrower.", "Al₀.₂₅Ga₀.₇₅N": {"valence": -0.83, "conduction": 3.65}}}, "lowest held charges as the Fermi level rises through the gap of Al₀.₂₅Ga₀.₇₅N": {"HSE06": ["+1", "0", "−2"], "HISS": ["+1", "0", "−2"], "TASK": ["0", "−2"], "r²SCAN": ["+1", "0", "−2"]}, "charge_transition_levels": [{"charges": "+1/0", "eV": {"HSE06": 0.57, "HISS": 0.98, "TASK": -0.01, "r²SCAN": 0.03}, "against Al₀.₂₅Ga₀.₇₅N": {"in the gap": ["HSE06", "HISS", "r²SCAN"], "under the valence edge": ["TASK"]}, "in_HSE06": {"both_charges_can_be_the_lowest": true, "mass_weighted_distortion_angstrom_root_u": 5.4, "note": "The two charges differ in their bonds, so the distortion and any relaxation energy include that rebonding, which may have a barrier.", "from the edges of Al₀.₂₅Ga₀.₇₅N, eV": {"over_valence": 0.57, "under_conduction": 3.14}, "from the edges of amorphous Al₂O₃, eV": {"over_valence": 0.8, "under_conduction": 4.64}, "at the fixed atoms of charge +1": {"vertical_level_eV": 2.1, "relaxation_energy_eV": 1.52}, "eV in a cell of twice the area": 0.52}}, {"charges": "0/−1", "eV": {"HSE06": 2.04, "HISS": 2.71, "TASK": 1.1, "r²SCAN": 1.18}, "against Al₀.₂₅Ga₀.₇₅N": {"in the gap": ["HSE06", "HISS", "TASK", "r²SCAN"]}, "in_HSE06": {"both_charges_can_be_the_lowest": false, "mass_weighted_distortion_angstrom_root_u": 7.1, "note": "The two charges differ in their bonds, so the distortion and any relaxation energy include that rebonding, which may have a barrier.", "from the edges of Al₀.₂₅Ga₀.₇₅N, eV": {"over_valence": 2.04, "under_conduction": 1.67}, "from the edges of amorphous Al₂O₃, eV": {"over_valence": 2.27, "under_conduction": 3.17}, "eV in a cell of twice the area": 2.11}}, {"charges": "0/−2", "eV": {"HSE06": 1.76, "HISS": 2.27, "TASK": 1.09, "r²SCAN": 1.11}, "against Al₀.₂₅Ga₀.₇₅N": {"in the gap": ["HSE06", "HISS", "TASK", "r²SCAN"]}, "in_HSE06": {"both_charges_can_be_the_lowest": true, "mass_weighted_distortion_angstrom_root_u": 10.4, "note": "The two charges differ in their bonds, so the distortion and any relaxation energy include that rebonding, which may have a barrier.", "from the edges of Al₀.₂₅Ga₀.₇₅N, eV": {"over_valence": 1.76, "under_conduction": 1.96}, "from the edges of amorphous Al₂O₃, eV": {"over_valence": 1.98, "under_conduction": 3.45}, "eV in a cell of twice the area": 1.75}}, {"charges": "−1/−2", "eV": {"HSE06": 1.48, "HISS": 1.82, "TASK": 1.07, "r²SCAN": 1.04}, "against Al₀.₂₅Ga₀.₇₅N": {"in the gap": ["HSE06", "HISS", "TASK", "r²SCAN"]}, "in_HSE06": {"both_charges_can_be_the_lowest": false, "mass_weighted_distortion_angstrom_root_u": 7.4, "note": "The two charges differ in their bonds, so the distortion and any relaxation energy include that rebonding, which may have a barrier.", "from the edges of Al₀.₂₅Ga₀.₇₅N, eV": {"over_valence": 1.48, "under_conduction": 2.24}, "from the edges of amorphous Al₂O₃, eV": {"over_valence": 1.7, "under_conduction": 3.74}, "at the fixed atoms of charge −1": {"vertical_level_eV": 4.02, "relaxation_energy_eV": 2.54}, "eV in a cell of twice the area": 1.38}}], "U = E(q+1) + E(q−1) − 2E(q), in eV, by q": {"0": {"HSE06": 1.47, "HISS": 1.73, "TASK": 1.12, "r²SCAN": 1.15}, "−1": {"HSE06": -0.57, "HISS": -0.89, "TASK": -0.03, "r²SCAN": -0.14}}, "charge_states": [{"charge": "+1", "formation_energy_eV": {"HSE06": 0.17, "HISS": -0.48, "r²SCAN": 0.62}, "in_HSE06": {"net_spin_moment_mu_B": 1, "atoms": [{"atom": "O286", "bonds_angstrom": {"N123": 1.349, "Al141": 1.84, "Ga137": 2.059}, "bond_angles_degrees": [98.6, 111.9, 146.3], "iao_charge": -0.43}, {"atom": "N123", "bonds_angstrom": {"O286": 1.349, "Al108": 1.896, "Ga138": 1.918}, "bond_angles_degrees": [108.8, 124.3, 126.8], "iao_charge": -0.27, "iao_charge_in_the_clean_stack": -0.96}, {"atom": "Ga137", "bonds_angstrom": {"O152": 1.869, "N122": 1.894, "N121": 1.903, "O286": 2.059}, "bond_angles_degrees": [89.3, 95.0, 108.7, 113.9, 120.1, 127.2], "iao_charge": 0.99, "iao_charge_in_the_clean_stack": 0.92}, {"atom": "Al141", "bonds_angstrom": {"O156": 1.762, "N127": 1.835, "O286": 1.84, "N128": 1.844}, "bond_angles_degrees": [96.4, 104.6, 106.7, 114.4, 115.8, 118.1], "iao_charge": 1.22, "iao_charge_in_the_clean_stack": 1.16}], "new_bonds_angstrom": {"N123–O286": 1.35, "Ga137–O286": 2.06, "Al141–O286": 1.84}, "broken_bonds_angstrom": {"N123–Ga137": 2.62, "N123–Al141": 2.66}, "largest_move_of_a_host_atom_angstrom": {"within 5 Å": 0.57, "beyond": 0.09}, "hirshfeld_spins": {"N123": 0.64, "O286": 0.17}, "hyperfine_couplings_MHz": [{"atom": "N123", "isotope": "N-14", "isotropic": 31.6, "principal_values": [-8.3, -6.5, 109.5]}, {"atom": "Ga138", "isotope": "Ga-69", "isotropic": -93.1, "principal_values": [-96.9, -92.1, -90.3]}, {"atom": "O286", "isotope": "O-17", "isotropic": -16.8, "principal_values": [-75.8, 11.4, 14.0]}, {"atom": "Al108", "isotope": "Al-27", "isotropic": -22.4, "principal_values": [-23.1, -22.9, -21.1]}], "localised_orbitals": [{"eV": 1.72, "spin": "down", "filling": 0.0, "share_on_the_near_atoms": 0.88, "largest_shares": {"N123": 0.61, "O286": 0.15}}], "included_correction_for_periodic_images_eV": 0.11, "near_atoms_angstrom": {"O286": [-0.1, -0.54, -0.39], "Al141": [1.52, 0.33, -0.26], "N123": [-0.89, 0.0, -1.33], "O156": [1.77, 0.56, 1.46], "O153": [-1.99, 0.73, 1.3], "Ga138": [-2.19, 1.13, -0.48], "Ga137": [-1.11, -2.31, -0.11], "N128": [1.59, 2.01, -1.03], "O152": [-1.31, -1.89, 1.7], "N127": [2.53, -1.0, -1.01], "O155": [1.57, -2.2, 1.47], "Al214": [0.89, 1.81, 2.44], "Al108": [-0.65, -0.24, -3.2], "N124": [-1.51, 2.84, -0.92], "Ga142": [0.31, 3.33, -0.4], "Al213": [0.19, -2.1, 2.66], "Ga140": [1.98, -2.74, -0.35], "N122": [0.22, -3.4, -0.9], "N121": [-2.84, -2.55, -0.87]}}, "change of HSE06's formation energy in a cell of twice the area, eV": 0.0, "higher_forms_without_the_electronic_search": {"HSE06": [{"eV_higher": 0.18, "net_spin_moment_mu_B": 1, "new_bonds_angstrom": {"N123–O286": 1.33, "Al141–O286": 1.77}, "broken_bonds_angstrom": {"N123–Al141": 2.82}}], "r²SCAN": [{"eV_higher": 0.12, "net_spin_moment_mu_B": 1, "new_bonds_angstrom": {"N123–O286": 1.36, "Al141–O286": 1.75}, "broken_bonds_angstrom": {"N123–Al141": 2.82}}, {"eV_higher": 1.45, "net_spin_moment_mu_B": 1, "new_bonds_angstrom": {"O246–O286": 1.45, "Al279–O286": 2.17}}, {"eV_higher": 1.71, "net_spin_moment_mu_B": 1, "new_bonds_angstrom": {"O161–O286": 1.43, "Al211–O286": 1.97}}]}}, {"charge": "0", "formation_energy_eV": {"HSE06": 0.74, "HISS": 0.5, "r²SCAN": 0.65}, "in_HSE06": {"net_spin_moment_mu_B": 0, "atoms": [{"atom": "O286", "bonds_angstrom": {"N123": 1.447, "Al141": 1.704}, "bond_angles_degrees": [123.4], "iao_charge": -0.57}, {"atom": "N123", "bonds_angstrom": {"O286": 1.447, "Al108": 1.91, "Ga138": 1.92, "Ga137": 1.929}, "bond_angles_degrees": [88.1, 92.9, 110.0, 115.3, 117.5, 129.7], "iao_charge": -0.56, "iao_charge_in_the_clean_stack": -0.96}, {"atom": "Al141", "bonds_angstrom": {"O286": 1.704, "O156": 1.784, "N128": 1.838, "N127": 1.851}, "bond_angles_degrees": [94.0, 108.2, 109.6, 109.8, 112.9, 119.4], "iao_charge": 1.21, "iao_charge_in_the_clean_stack": 1.16}], "new_bonds_angstrom": {"N123–O286": 1.45, "Al141–O286": 1.7}, "broken_bonds_angstrom": {"N123–Al141": 2.78}, "largest_move_of_a_host_atom_angstrom": {"within 5 Å": 0.46, "beyond": 0.09}, "localised_orbitals": [{"eV": -0.1, "spin": "both", "filling": 1.0, "share_on_the_near_atoms": 0.58, "largest_shares": {"O286": 0.23, "N123": 0.2, "N128": 0.05, "N133": 0.04}}], "included_correction_for_periodic_images_eV": 0.0, "near_atoms_angstrom": {"O286": [0.0, 0.0, 0.0], "N123": [-0.89, -0.4, -1.07], "Al141": [1.62, 0.46, -0.24], "Ga138": [-2.1, 0.97, -0.49], "Ga137": [-1.18, -2.14, -0.32], "O156": [1.96, 0.63, 1.5], "O153": [-2.17, 0.71, 1.33], "O152": [-1.3, -1.89, 1.6], "N127": [2.52, -0.97, -1.01], "N128": [1.68, 2.11, -1.06], "Al108": [-0.64, -0.28, -2.96], "O155": [1.63, -2.2, 1.47], "Al214": [0.91, 1.78, 2.45], "N124": [-1.49, 2.75, -0.9], "Al213": [0.2, -2.07, 2.57], "Ga140": [1.95, -2.7, -0.35], "Ga142": [0.33, 3.32, -0.4]}}, "change of HSE06's formation energy in a cell of twice the area, eV": -0.05, "higher_forms_without_the_electronic_search": {"r²SCAN": [{"eV_higher": 0.24, "net_spin_moment_mu_B": 0, "new_bonds_angstrom": {"Al115–O286": 1.82, "N130–Al199": 2.32, "N130–O286": 1.51, "Ga145–O286": 1.89}, "broken_bonds_angstrom": {"Al115–N130": 3.02, "N130–Ga145": 2.64}}, {"eV_higher": 0.35, "net_spin_moment_mu_B": 0, "new_bonds_angstrom": {"O156–O286": 1.52, "Al214–O286": 2.02, "Al279–O286": 1.87}, "broken_bonds_angstrom": {"O156–Al279": 2.68}}, {"eV_higher": 0.9, "net_spin_moment_mu_B": 0, "new_bonds_angstrom": {"N128–O286": 1.47, "Al141–O286": 1.71, "Ga142–O286": 2.18}, "broken_bonds_angstrom": {"N128–Al141": 2.85}}, {"eV_higher": 1.01, "net_spin_moment_mu_B": 0, "new_bonds_angstrom": {"O160–O286": 1.49, "Al279–O286": 1.79}, "broken_bonds_angstrom": {"O160–Al279": 2.49}}, {"eV_higher": 1.43, "net_spin_moment_mu_B": 0, "new_bonds_angstrom": {"O246–O286": 1.5, "Al279–O286": 1.91}}, {"eV_higher": 1.81, "net_spin_moment_mu_B": 0, "new_bonds_angstrom": {"Ga146–O286": 1.97, "O161–O286": 1.49, "Al214–O286": 2.14}}, {"eV_higher": 2.11, "net_spin_moment_mu_B": 0, "new_bonds_angstrom": {"O161–O286": 1.5, "Al211–O286": 1.85}}]}}, {"charge": "−1", "formation_energy_eV": {"HSE06": 2.79, "HISS": 3.22, "r²SCAN": 1.83}, "in_HSE06": {"net_spin_moment_mu_B": 1, "atoms": [{"atom": "O286", "bonds_angstrom": {"Al214": 1.796, "Al141": 1.8}, "bond_angles_degrees": [114.0], "iao_charge": -0.64}, {"atom": "O156", "bonds_angstrom": {"Al279": 1.799, "Al214": 2.008, "Al141": 2.042}, "bond_angles_degrees": [96.3, 111.8, 115.1], "iao_charge": -0.72, "iao_charge_in_the_clean_stack": -0.87}, {"atom": "Al196", "bonds_angstrom": {"O181": 1.769, "O153": 1.801, "O152": 1.839, "O163": 1.843}, "bond_angles_degrees": [100.5, 102.0, 103.9, 108.5, 118.8, 121.1], "iao_charge": 1.35, "iao_charge_in_the_clean_stack": 1.34}, {"atom": "O234", "bonds_angstrom": {"Al276": 1.737, "Al189": 1.783, "Al209": 1.804}, "bond_angles_degrees": [99.1, 127.0, 131.0], "iao_charge": -0.91, "iao_charge_in_the_clean_stack": -0.89}], "new_bonds_angstrom": {"Al141–O286": 1.8, "Al214–O286": 1.8}, "broken_bonds_angstrom": {"Al196–O234": 2.6}, "largest_move_of_a_host_atom_angstrom": {"within 5 Å": 0.68, "beyond": 0.21}, "hirshfeld_spins": {"O286": 0.55, "O156": 0.37}, "hyperfine_couplings_MHz": [{"atom": "O286", "isotope": "O-17", "isotropic": -34.4, "principal_values": [-235.0, 65.3, 66.7]}, {"atom": "O156", "isotope": "O-17", "isotropic": -58.8, "principal_values": [-195.4, 9.0, 10.2]}, {"atom": "Al214", "isotope": "Al-27", "isotropic": -39.7, "principal_values": [-42.1, -40.6, -36.6]}, {"atom": "O153", "isotope": "O-17", "isotropic": -14.0, "principal_values": [-28.3, -6.8, -6.8]}], "localised_orbitals": [{"eV": 3.45, "spin": "down", "filling": 0.0, "share_on_the_near_atoms": 0.95, "largest_shares": {"O286": 0.51, "O156": 0.35}}], "included_correction_for_periodic_images_eV": 0.11, "near_atoms_angstrom": {"Al141": [1.14, 0.32, -0.27], "N123": [-0.59, -0.31, -1.08], "O286": [0.18, 0.51, 1.24], "Ga138": [-1.95, 0.91, -0.47], "Ga137": [-1.1, -2.03, -0.37], "O156": [2.22, 0.66, 1.43], "O153": [-2.28, 0.72, 1.35], "N128": [1.57, 2.01, -1.03], "N127": [2.39, -0.96, -0.99], "O152": [-1.29, -1.89, 1.58], "Al108": [-0.64, -0.29, -2.94], "Al214": [0.82, 1.76, 2.37], "O155": [1.63, -2.17, 1.45], "Al213": [0.21, -2.0, 2.55], "N124": [-1.5, 2.75, -0.89], "Ga142": [0.31, 3.33, -0.39], "Ga140": [1.95, -2.73, -0.37], "Al196": [-2.63, -0.81, 2.23], "Al279": [2.67, -0.87, 2.26], "Al276": [-2.36, 2.14, 2.41], "O163": [-4.22, -1.33, 1.48], "O181": [-2.39, -0.85, 3.99], "O234": [-3.56, 1.34, 3.37], "Al209": [-3.32, 0.54, 4.97], "Al189": [-5.34, 1.52, 3.41]}}, "change of HSE06's formation energy in a cell of twice the area, eV": 0.02, "higher_forms_without_the_electronic_search": {"r²SCAN": [{"eV_higher": 0.23, "net_spin_moment_mu_B": 1, "new_bonds_angstrom": {"Al214–O286": 1.84, "Al279–O286": 2.04, "Al283–O286": 1.86}}, {"eV_higher": 0.35, "net_spin_moment_mu_B": 1, "new_bonds_angstrom": {"O212–Al228": 2.08, "Al214–O286": 1.89, "Al279–O286": 1.87, "Al283–O286": 1.82}, "broken_bonds_angstrom": {"O238–Al279": 2.76}}]}}, {"charge": "−2", "formation_energy_eV": {"HSE06": 4.26, "HISS": 5.04, "r²SCAN": 2.86}, "in_HSE06": {"net_spin_moment_mu_B": 0, "atoms": [{"atom": "O286", "bonds_angstrom": {"Al213": 1.765, "Al141": 1.829, "Al214": 1.837}, "bond_angles_degrees": [101.7, 103.7, 104.5], "iao_charge": -0.9}, {"atom": "Al196", "bonds_angstrom": {"O181": 1.765, "O153": 1.789, "O163": 1.81, "O152": 1.826}, "bond_angles_degrees": [100.3, 101.3, 103.9, 108.2, 118.1, 122.6], "iao_charge": 1.34, "iao_charge_in_the_clean_stack": 1.34}, {"atom": "O234", "bonds_angstrom": {"Al276": 1.741, "Al189": 1.775, "Al209": 1.792}, "bond_angles_degrees": [100.5, 127.9, 130.8], "iao_charge": -0.92, "iao_charge_in_the_clean_stack": -0.89}, {"atom": "O212", "bonds_angstrom": {"Al231": 1.825, "Al230": 1.84, "Al228": 1.954}, "bond_angles_degrees": [92.0, 96.9, 171.1], "iao_charge": -0.92, "iao_charge_in_the_clean_stack": -0.87}, {"atom": "Al213", "bonds_angstrom": {"O152": 1.761, "O286": 1.765, "O155": 1.78, "O238": 1.791}, "bond_angles_degrees": [91.3, 95.1, 100.5, 108.9, 111.2, 145.3], "iao_charge": 1.34, "iao_charge_in_the_clean_stack": 1.33}], "new_bonds_angstrom": {"Al141–O286": 1.83, "O212–Al228": 1.95, "Al213–O286": 1.76, "Al214–O238": 2.18, "Al214–O286": 1.84}, "broken_bonds_angstrom": {"Al196–O234": 2.67, "O212–Al213": 3.54}, "largest_move_of_a_host_atom_angstrom": {"within 5 Å": 1.2, "beyond": 0.57}, "included_correction_for_periodic_images_eV": 0.42, "near_atoms_angstrom": {"N123": [-0.58, -0.33, -1.09], "Al141": [1.24, 0.37, -0.19], "O286": [0.06, 0.52, 1.2], "Ga138": [-1.91, 0.89, -0.41], "Al213": [0.18, -1.02, 2.05], "Ga137": [-1.13, -2.04, -0.41], "O152": [-1.32, -1.79, 1.56], "N128": [1.58, 2.03, -1.03], "N127": [2.42, -0.95, -1.01], "O156": [2.4, 0.74, 1.32], "O155": [1.59, -1.91, 1.43], "O153": [-2.45, 0.75, 1.36], "Al108": [-0.63, -0.29, -2.94], "Al214": [0.91, 1.65, 2.37], "N124": [-1.49, 2.74, -0.88], "Ga140": [1.94, -2.69, -0.35], "Ga142": [0.31, 3.33, -0.36], "O238": [1.07, -0.25, 3.41], "Al196": [-2.71, -0.8, 2.23], "Al276": [-2.36, 2.16, 2.42], "O163": [-4.24, -1.38, 1.46], "O181": [-2.44, -0.83, 3.97], "O234": [-3.57, 1.42, 3.43], "O212": [-0.01, -4.11, 3.79], "Al230": [-1.52, -4.58, 2.85], "Al228": [1.28, -4.93, 2.57], "Al209": [-3.33, 0.56, 4.99], "Al231": [1.31, -3.53, 4.9], "Al189": [-5.34, 1.54, 3.4]}}, "change of HSE06's formation energy in a cell of twice the area, eV": -0.07, "higher_forms_without_the_electronic_search": {"HSE06": [{"eV_higher": 0.14, "net_spin_moment_mu_B": 0, "new_bonds_angstrom": {"Ga138–O286": 1.97, "Al141–O286": 1.81, "Al214–O286": 1.78}, "broken_bonds_angstrom": {"Al196–O234": 2.87}}], "r²SCAN": [{"eV_higher": 0.1, "net_spin_moment_mu_B": 0, "new_bonds_angstrom": {"Ga138–O286": 1.97, "Al141–O286": 1.81, "Al214–O286": 1.78}, "broken_bonds_angstrom": {"Al196–O234": 2.87}}, {"eV_higher": 0.33, "net_spin_moment_mu_B": 0, "new_bonds_angstrom": {"O180–Al199": 2.08, "Al203–O246": 1.89, "Al214–O286": 1.85, "O217–Al276": 2.03, "Al253–O286": 1.86, "Al279–O286": 1.81}, "broken_bonds_angstrom": {"Al182–O239": 2.32, "Al189–O246": 3.07, "Al203–O260": 2.7, "O237–Al240": 2.51}}, {"eV_higher": 0.47, "net_spin_moment_mu_B": 0, "new_bonds_angstrom": {"Al141–O286": 1.84, "Al213–O286": 1.96, "Al214–O238": 2.16, "Al214–O286": 1.85}, "broken_bonds_angstrom": {"Al196–O234": 2.81}}]}}], "to_add_to_HSE06's_formation_energies_eV": {"with O from amorphous Al₂O₃ that is in equilibrium with the element Al": 5.0}, "HSE06's levels beyond that range, without the electronic search, eV": {"+2/+1": -0.89}, "charges_tried_and_not_held": {"r²SCAN": {"+2": "a hole lay in the stack's own filled states, wholly or in part"}}, "agreement_of_the_functionals": {"formation_energies_of_one_sign": "3 of 4"}, "run_times": ["r²SCAN relaxation in our DFT code, 8 runs (285 to 286 atoms): 55 to 507 s each on 16 vCPUs (AMD EPYC, Intel Xeon, Intel Xeon Platinum 8259CL).", "search of the defect's forms with the learned potential PET-MAD, 2 runs (286 atoms): 445 to 705 s each on 16 vCPUs (Intel Xeon).", "r²SCAN single point with a search for lower states in our DFT code (285 atoms): 111 s on 16 vCPUs (AMD EPYC).", "r²SCAN rough single points on the proposed forms in our DFT code, 8 runs (286 atoms): 69 to 203 s each on 16 vCPUs (AMD EPYC, AMD EPYC 9755, Intel Xeon, Intel Xeon 6975P-C).", "r²SCAN relaxation in our DFT code, 33 runs (285 to 286 atoms): 11 to 30 s each on one H100.", "relaxations with a learned potential, and not DFT, 7 runs (286 atoms): 5 to 14 s each on one shared H100.", "r²SCAN single point with a search for lower states in our DFT code, 10 runs (286 atoms): 12 to 34 s each on one H100.", "HSE06 relaxation in our DFT code (285 atoms): 322 s on 16 vCPUs (AMD EPYC).", "HSE06 single point with a search for lower states in our DFT code (285 atoms): 36 s on one H200.", "HSE06 relaxation in our DFT code, 12 runs (286 to 571 atoms): 14 to 89 s each on one H100.", "HSE06 single point with a search for lower states in our DFT code, 12 runs (286 atoms): 35 to 71 s each on one H100.", "HISS single point with a search for lower states in our DFT code, 4 runs (286 atoms): 53 to 64 s each on one H100.", "HISS single point with a search for lower states in our DFT code (285 atoms): 59 s on one H200.", "TASK single point with a search for lower states in our DFT code, 4 runs (286 atoms): 13 to 16 s each on one H100.", "TASK single point with a search for lower states in our DFT code (285 atoms): 141 s on 16 vCPUs (AMD EPYC).", "HSE06 relaxation in our DFT code (570 atoms): 31 s on one H200."]}